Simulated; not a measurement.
{"formula": "MgV2O4", "space_group": "P1", "property": "band gap and magnetic moments under pressure", "method": {"name": "r²SCAN+U (U = 1 eV on V), from cells of slightly less and more volume with the shape and atoms relaxed, at 0 K", "program": "dft", "known_error": "In our tests of r²SCAN on nine mostly stiff crystals without moments, the gap's dE/d ln V was on average 1.0 eV from the measured one and its dE/dP 7 meV per GPa, though a soft crystal's error per GPa can be many times that, and those tests say nothing of a magnet's slopes."}, "notes": ["The remaining notes are on the crystal's structure and ground state.", "In our tests on oxides, the gap in r²SCAN with a U missed measured ones by 0.5 eV on average, and was about as often too wide as too narrow.", "r²SCAN+U can choose the wrong magnetic order, or give one to a crystal that really has none.", "With a U, an order of the d orbitals can distort a crystal far more than it really does."], "values": {"gap_slope_with_pressure_meV_per_GPa": -11.6, "gap_slope_with_log_volume_eV": 2.06, "least_direct_gap_slope_with_log_volume_eV": 1.88, "log_moment_slope_with_log_volume": 0.23, "hydrostatic_bulk_modulus_GPa": 178}, "structure": {"cell": {"a": 5.936, "b": 5.938, "c": 14.663, "alpha": 89.62, "beta": 89.63, "gamma": 60.23}, "sites": [["Mg", "1a", 0, 0, 0], ["Mg", "1a", 0.0009, 0.9966, 0.6225], ["Mg", "1a", 0.3263, 0.3366, 0.3339], ["Mg", "1a", 0.3336, 0.3321, 0.7061], ["Mg", "1a", 0.6656, 0.6669, 0.0425], ["Mg", "1a", 0.9971, 0.0018, 0.3767], ["V", "1a", 0.0016, 0.4945, 0.4982], ["V", "1a", 0.1608, 0.1657, 0.1652], ["V", "1a", 0.1618, 0.674, 0.1643], ["V", "1a", 0.3332, 0.3332, 0.9561], ["V", "1a", 0.3358, 0.8324, 0.8313], ["V", "1a", 0.4983, 0.0007, 0.4984], ["V", "1a", 0.4982, 0.4945, 0.4976], ["V", "1a", 0.6632, 0.67, 0.2885], ["V", "1a", 0.669, 0.1668, 0.1649], ["V", "1a", 0.6689, 0.6633, 0.6643], ["V", "1a", 0.8309, 0.832, 0.8311], ["V", "1a", 0.8327, 0.334, 0.8311], ["O", "1a", 0.0133, 0.4995, 0.2447], ["O", "1a", 0.1546, 0.6839, 0.9096], ["O", "1a", 0.1663, 0.1513, 0.9108], ["O", "1a", 0.1697, 0.1847, 0.4213], ["O", "1a", 0.1769, 0.6449, 0.424], ["O", "1a", 0.3082, 0.8395, 0.0869], ["O", "1a", 0.3297, 0.331, 0.0865], ["O", "1a", 0.3377, 0.3183, 0.574], ["O", "1a", 0.3648, 0.8124, 0.5792], ["O", "1a", 0.4847, 0.0226, 0.2427], ["O", "1a", 0.4873, 0.4929, 0.2429], ["O", "1a", 0.5038, 0.5208, 0.7517], ["O", "1a", 0.515, 0.9752, 0.7546], ["O", "1a", 0.6377, 0.1805, 0.4215], ["O", "1a", 0.6605, 0.6755, 0.4189], ["O", "1a", 0.6738, 0.6602, 0.906], ["O", "1a", 0.6847, 0.1625, 0.9118], ["O", "1a", 0.8172, 0.3547, 0.5765], ["O", "1a", 0.8278, 0.8074, 0.5808], ["O", "1a", 0.8424, 0.8468, 0.0892], ["O", "1a", 0.846, 0.3083, 0.0886], ["O", "1a", 0.9719, 0.5054, 0.7505], ["O", "1a", 0.994, 0.0031, 0.7587], ["O", "1a", 0.9982, 0.006, 0.2416]], "relaxed_in": "r²SCAN+U (U = 1 eV on V)", "starting_structure": "a calculated one from the Materials Project"}, "ground_state": {"method": "r²SCAN+U", "program": "dft", "energy_above_hull_meV_per_atom": 27, "band_gap_eV": 0.92, "magnetic_order": "ferrimagnetic"}, "notes_on_the_results": {"notes": ["With 2% less and more volume (steps of 0.02 in ln V), and the shape and atoms relaxed, in the same magnetic order, the pressure changes by +3.72 and −3.42 GPa, which is a bulk modulus of 178 GPa. Each 1% of volume changes a by 0.35%, b by 0.34% and c by 0.31%, and the angles too.", "The r²SCAN+U gap changes by −42 meV when squeezed and by +41 meV when stretched, so dE/d ln V is 2.06 eV and dE/dP is −11.6 meV per GPa.", "The least direct gap changes by −38 meV when squeezed and by +37 meV when stretched, so its dE/d ln V is 1.88 eV and its dE/dP is −10.5 meV per GPa.", "The integral of the spin density's size, which is 0.57 μB per atom, changes by −0.47% when squeezed and by +0.46% when stretched, so d ln m/d ln V is 0.23. The net moment doesn't change.", "The remaining notes are on the crystal's structure and ground state.", "The crystal's relaxation began in space group P3m1 with 42 atoms in the primitive cell, and didn't keep that symmetry.", "The crystal lies 27 meV per atom above another structure of this formula, one from the Materials Project in space group I4_1/a."]}, "run_times": {"this_property": ["r²SCAN+U relaxation in a fixed cell, 9 runs (42 atoms, 112 k-points, spin-polarised): from 7.8 min (3 steps) to 16 min (5 steps) on 16 vCPUs (AMD EPYC), summing to 1.8 h.", "r²SCAN+U single point with band energies, 3 runs (42 atoms, 112 k-points, spin-polarised): from 3.6 min (bands at 57 k-points) to 4.8 min (bands at 53 k-points) on 16 vCPUs (AMD EPYC), summing to 13 min.", "Together these used 32 vCPU-hours."]}}